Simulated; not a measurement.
{"formula": "AgZnInTe3", "space_group": "Cm", "property": "band gap under pressure", "method": {"name": "r²SCAN+rVV10, from cells of slightly less and more volume with the shape and atoms relaxed, at 0 K", "program": "dft", "known_error": "In our tests of r²SCAN on nine mostly stiff crystals without moments, the gap's dE/d ln V was on average 1.0 eV from the measured one and its dE/dP 7 meV per GPa, though a soft crystal's error per GPa can be many times that."}, "notes": ["The slopes leave out spin–orbit coupling, which can change them.", "The remaining notes are on the crystal's structure and ground state.", "r²SCAN+rVV10 puts Cu's and Ag's filled d levels too high, so such a compound's gap is typically 0.6 to 1.1 eV too narrow, and can close.", "With spin–orbit coupling a gap in r²SCAN+rVV10 is usually too narrow, so it needn't be nearer the real one than the gap without."], "values": {"gap_slope_with_pressure_meV_per_GPa": 63.8, "gap_slope_with_log_volume_eV": -2.97, "least_direct_gap_slope_with_log_volume_eV": -2.97, "hydrostatic_bulk_modulus_GPa": 46.6}, "structure": {"cell": {"a": 14.823, "b": 4.45, "c": 6.367, "beta": 115.52}, "sites": [["Ag", "2a", 0, 0, 0], ["Zn", "2a", 0.3389, 0, 0.3382], ["In", "2a", 0.6688, 0, 0.6552], ["Te", "2a", 0.1746, 0, 0.9364], ["Te", "2a", 0.4945, 0, 0.2489], ["Te", "2a", 0.8377, 0, 0.5656]], "relaxed_in": "r²SCAN+rVV10", "starting_structure": "a calculated one, made by putting other elements into a structure from the Materials Project or the Crystallography Open Database and relaxing it with the learned potential PET-OMat"}, "ground_state": {"method": "r²SCAN+rVV10", "program": "dft", "energy_above_hull_meV_per_atom": 14, "band_gap_eV": 0.57, "band_gap_with_spin_orbit_eV": 0.45, "magnetic_order": "none"}, "notes_on_the_results": {"notes": ["With 2% less and more volume (steps of 0.02 in ln V), and the shape and atoms relaxed, the pressure changes by +0.98 and −0.89 GPa, which is a bulk modulus of 46.6 GPa. Each 1% of volume changes a by 0.31%, b by 0.36% and c by 0.32%, and the angles too.", "The r²SCAN+rVV10 gap changes by +61 meV when squeezed and by −58 meV when stretched, so dE/d ln V is −2.97 eV and dE/dP is 63.8 meV per GPa.", "The gap stays direct, so the least direct gap has nearly the same slope."]}, "run_times": {"this_property": ["r²SCAN+rVV10 relaxation in a fixed cell, 7 runs (6 atoms, 192 k-points): from 11 s (3 steps) to 23 s (5 steps) on 16 vCPUs (AMD EPYC), summing to 1.9 min.", "r²SCAN+rVV10 single point with band energies, 3 runs (6 atoms, 135 k-points, bands at 63 k-points): 24 to 25 s each on 4 vCPUs (AMD EPYC), summing to 73 s.", "Together these used 36 vCPU-minutes."]}}